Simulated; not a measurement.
{"formula": "FeNbF6", "space_group": "P-1", "property": "infrared spectrum", "method": {"name": "r²SCAN+U (U = 2.5 eV on Fe), from the harmonic vibrations at Γ and the Born charges, with those charges from Berry phases, and with the electronic permittivity in HSE06", "program": "dft", "known_error": "In our tests of r²SCAN on 200 measured infrared and Raman lines of 41 crystals, half of the frequencies were within 1.6% and nine in ten within 7%, soft ones worst, but no intensity was compared with a measurement; none of those tests was on a magnet."}, "notes": ["In our tests HSE06's electronic permittivity was 5% below the measured one in MnO, and 7 to 25% below PBEsol+U's in four oxides.", "By symmetry, the optical modes are 9Ag, seen in Raman spectra alone; and 12Au, seen in infrared spectra alone.", "The lines are at their harmonic, transverse frequencies. Stability away from Γ wasn't calculated. Intensities are areas, averaged over directions and for a mole of the formula as it's written. A relative one has the largest as 100, and is null where symmetry forbids the line. Only the main shares of the kinetic energy are given. A line with no motion named may still stretch bonds.", "The remaining notes are on the crystal's structure and ground state.", "r²SCAN+U can choose the wrong magnetic order, or give one to a crystal that really has none."], "caution": "Some of these results are doubtful; see the notes after them.", "values": {"infrared_active_lines": 12, "strongest_line_cm-1": 534, "its_intensity_km_per_mol": 814, "total_intensity_km_per_mol": 2946, "highest_polar_longitudinal_frequency_cm-1": 670, "lines": [{"frequency_cm-1": 93, "symmetry": "Ag", "relative_intensity": null, "raman_active": true, "kinetic_energy": "F 100%"}, {"frequency_cm-1": 101, "symmetry": "Ag", "relative_intensity": null, "raman_active": true, "kinetic_energy": "F 100%"}, {"frequency_cm-1": 123, "symmetry": "Au", "relative_intensity": 8, "raman_active": false, "kinetic_energy": "F 89%"}, {"frequency_cm-1": 139, "symmetry": "Au", "relative_intensity": 8, "raman_active": false, "kinetic_energy": "F 88%"}, {"frequency_cm-1": 165, "symmetry": "Au", "relative_intensity": 4, "raman_active": false, "kinetic_energy": "F 75%, Fe 21%"}, {"frequency_cm-1": 175, "symmetry": "Ag", "relative_intensity": null, "raman_active": true, "kinetic_energy": "F 100%"}, {"frequency_cm-1": 187, "symmetry": "Au", "relative_intensity": 12, "raman_active": false, "kinetic_energy": "F 44%, Fe 37%, Nb 19%"}, {"frequency_cm-1": 193, "symmetry": "Au", "relative_intensity": 7, "raman_active": false, "kinetic_energy": "F 49%, Fe 34%, Nb 17%"}, {"frequency_cm-1": 211, "symmetry": "Ag", "relative_intensity": null, "raman_active": true, "kinetic_energy": "F 100%"}, {"frequency_cm-1": 212, "symmetry": "Au", "relative_intensity": 15, "raman_active": false, "kinetic_energy": "F 76%"}, {"frequency_cm-1": 228, "symmetry": "Ag", "relative_intensity": null, "raman_active": true, "kinetic_energy": "F 100%"}, {"frequency_cm-1": 252, "symmetry": "Ag", "relative_intensity": null, "raman_active": true, "kinetic_energy": "F 100%"}, {"frequency_cm-1": 277, "symmetry": "Ag", "relative_intensity": null, "raman_active": true, "kinetic_energy": "F 100%", "motion": "stretches Nb–F"}, {"frequency_cm-1": 277, "symmetry": "Au", "relative_intensity": 11, "raman_active": false, "kinetic_energy": "Fe 45%, F 35%, Nb 21%", "motion": "stretches Fe–F"}, {"frequency_cm-1": 291, "symmetry": "Au", "relative_intensity": 9, "raman_active": false, "kinetic_energy": "F 43%, Fe 36%, Nb 22%", "motion": "stretches Fe–F"}, {"frequency_cm-1": 346, "symmetry": "Au", "relative_intensity": 7, "raman_active": false, "kinetic_energy": "F 38%, Fe 37%, Nb 25%", "motion": "stretches Fe–F"}, {"frequency_cm-1": 472, "symmetry": "Ag", "relative_intensity": null, "raman_active": true, "kinetic_energy": "F 100%", "motion": "stretches Nb–F and Fe–F"}, {"frequency_cm-1": 491, "symmetry": "Au", "relative_intensity": 94, "raman_active": false, "kinetic_energy": "F 81%, Nb 17%", "motion": "stretches Nb–F"}, {"frequency_cm-1": 504, "symmetry": "Au", "relative_intensity": 86, "raman_active": false, "kinetic_energy": "F 79%, Nb 20%", "motion": "stretches Nb–F"}, {"frequency_cm-1": 534, "symmetry": "Au", "relative_intensity": 100, "raman_active": false, "kinetic_energy": "F 74%, Nb 26%", "motion": "stretches Nb–F"}, {"frequency_cm-1": 627, "symmetry": "Ag", "relative_intensity": null, "raman_active": true, "kinetic_energy": "F 100%", "motion": "stretches Nb–F and Fe–F"}]}, "structure": {"cell": {"a": 5.175, "b": 5.207, "c": 5.78, "alpha": 90.36, "beta": 119.16, "gamma": 118.04}, "sites": [["Fe", "1a", 0, 0, 0], ["Nb", "1g", 0, 0.5, 0.5], ["F", "2i", 0.1159, 0.2617, 0.7498], ["F", "2i", 0.1182, 0.3742, 0.2622], ["F", "2i", 0.5044, 0.1304, 0.2514]], "relaxed_in": "r²SCAN+U (U = 2.5 eV on Fe)", "starting_structure": "a measured one from the Crystallography Open Database"}, "ground_state": {"method": "r²SCAN+U", "program": "dft", "energy_above_hull_meV_per_atom": 2, "magnetic_order": "ferrimagnetic"}, "notes_on_the_results": {"notes": ["The second strongest line, at 491 cm⁻¹, is 94% as strong as the strongest, so a small error could make them change places.", "The Born charges, as means over directions and each element's atoms, are 2.54 for Fe, 4.59 for Nb and −1.19 for F.", "The remaining notes are on the crystal's structure and ground state.", "The crystal has moments on Nb, which has no U, and in our tests on such compounds the gap in r²SCAN+U was typically a third of HSE06's."]}, "run_times": {"this_property": ["r²SCAN+U finite-difference Γ-point phonons with their ground state (8 atoms, 6×6×6 k-mesh, spin-polarised): 11 min on 16 vCPUs (AMD EPYC).", "r²SCAN+U single point with Berry-phase polarisation, 25 runs (8 atoms, 7×7×7 k-mesh, spin-polarised): 37 s to 1.7 min each on 16 vCPUs, summing to 26 min.", "HSE06 single point (8 atoms, 80 k-points, spin-polarised): 3.1 min on 16 vCPUs (AMD EPYC).", "HSE06 DFPT permittivity and Born charges with their ground state (8 atoms, 80 k-points, 96-point k-mesh for the field's response in a reduced basis, 3×3×3 k-mesh for the exact exchange in that response, spin-polarised): 34 min on 32 vCPUs (AMD EPYC).", "Together these used 29 vCPU-hours."]}}